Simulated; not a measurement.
{"formula": "Cu3Au", "space_group": "Pm-3m", "property": "the elastic constants, and the bulk, shear and Young's moduli", "method": {"name": "small strains, starting from the crystal as relaxed in vdW-DF3-opt2", "program": "VASP 6.6.1", "run_in": "vdW-DF3-opt2", "as_run": ["VASP strained the relaxed crystal, in vdW-DF3-opt2."], "in_general": "The cell is strained slightly along each independent direction, its atoms are relaxed, and the elastic constants are read from the stresses, in the ground state's own method and magnetic order. The moduli are Hill's means for a dense polycrystal at 0 K. They say how a perfect crystal gives at first, and nothing of when it yields or breaks. Our DFT code, VASP or ABINIT gives the forces and stresses, and our own scripts fit the constants to them. Outside our DFT code they also relax the atoms, and they correct VASP's stress for its cutoff.", "caveats": ["It also exists as a random alloy. This is the ordered form, which has the same cubic axes."]}, "notes": ["VASP strained the relaxed crystal, in vdW-DF3-opt2."], "structure": {"cell": {"a": 3.753}, "sites": [["Cu", "3c", 0, 0.5, 0.5], ["Au", "1a", 0, 0, 0]], "relaxed_in": "vdW-DF3-opt2", "starting_structure": "a measured one from the Crystallography Open Database"}, "values": {"bulk_modulus_in_GPa": 151, "shear_modulus_in_GPa": 48, "Young's_modulus_in_GPa": 130}, "notes_on_the_results": {"notes": ["Elastic constants in GPa (atoms relaxed under strains of about 2%): C₁₁ = 189, C₁₂ = 133, C₄₄ = 68.2.", "A polycrystal, by Hill's mean: bulk modulus 151 GPa, shear modulus 47.8 GPa, Young's modulus 130 GPa, Poisson's ratio 0.36."]}, "run_times": {"this_calculation": ["The learned potential PET-OMat, finite-difference Hessian to precondition DFT's relaxation, 2 runs (4 atoms): 1 s each on 4 vCPUs (AMD EPYC).", "VASP, vdW-DF3-opt2 relaxation in a fixed cell for the elastic constants, 2 runs (4 atoms, 20×20×20 k-mesh, 1 step): 4.8 to 6.4 min each on 16 vCPUs.", "Together these used 3.0 vCPU-hours."]}}